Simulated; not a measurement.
{"formula": "Tl3Nd3NpS8", "space_group": "R-3m", "property": "band gap", "method": {"name": "HSE06, without phonons or spin–orbit coupling", "program": "our DFT code", "known_error": "We have no test on such magnets, and in our tests on four magnetic dioxides of actinides HSE06 missed the measured gap by 0.3 eV on average."}, "notes": ["Whether the gap is direct is judged in the zone of the magnetic cell, which is twice as large as the crystal's primitive cell and folds its bands.", "Real 4f levels can lie within the gap, and absorb light below it.", "Spin–orbit coupling, which is left out, splits a partly filled f shell, and may change this gap markedly.", "The remaining notes are on the crystal's structure and ground state.", "Nd is calculated as trivalent, with its 4f electrons held in the core, so their moment and levels are left out. Its PAW file is pslibrary's, regenerated with an added f projector that was set by agreement with VASP.", "A partly filled 5f shell has several states in r²SCAN, and a calculation can end in one that is up to 0.1 eV per atom above the lowest, with another gap and another ranking of the magnetic orders.", "The ground state's moments on neptunium are the spins alone, without the orbital moments that spin–orbit coupling brings. The real moments on neptunium, and their order, may be quite different, or they may vanish.", "r²SCAN puts the filled 5f levels of neptunium too high and the empty ones too low, so the real gap may be much wider than r²SCAN's.", "The ground state's values with spin–orbit coupling are our DFT code's without it, plus the changes that VASP finds in r²SCAN, since our DFT code can't add it with our PAW files that hold 4f electrons in the core.", "r²SCAN+rVV10 can choose the wrong magnetic order, or give one to a crystal that really has none."], "caution": "The crystal's structure or ground state is in some doubt; see the notes after the results.", "structure": {"cell": {"a": 8.232, "c": 22.318}, "sites": [["Tl", "9d", 0.5, 0, 0.5], ["Nd", "9e", 0.5, 0, 0], ["Np", "3a", 0, 0, 0], ["S", "6c", 0, 0, 0.2644], ["S", "18h", 0.1592, 0.8408, 0.0665]], "relaxed_in": "r²SCAN+rVV10", "starting_structure": "a calculated one from the Alexandria database"}, "values": {"band_gap_eV": 1.8, "gap_type": "indirect", "least_direct_gap_eV": 1.93, "band_gap_with_spin_orbit_eV": null}, "ground_state": {"method": "r²SCAN+rVV10", "program": "our DFT code", "energy_above_hull_meV_per_atom": 44, "band_gap_eV": 1.08, "band_gap_with_spin_orbit_eV": 1.06, "magnetic_order_without_4f_moments": "antiferromagnetic", "kind_of_order_is_decided_in_this_method": false}, "notes_on_the_results": {"notes": ["HSE06 with spin–orbit coupling isn't set up here for magnets. The change that the coupling makes in VASP's r²SCAN would leave a gap of 1.78 eV, but what it does to this partly filled shell there needn't hold in HSE06.", "The remaining notes are on the crystal's structure and ground state.", "The magnetic order is undecided, since the states that were compared may fill their orbitals differently."]}, "run_times": {"this_property": ["Our DFT code, HSE06 single point with band energies, 2 runs (30 atoms, 8 k-points, bands at 5 k-points, spin-polarised): 8.9 to 9.4 min each on 32 vCPUs (AMD EPYC).", "Our DFT code, PBEsol+U single point, 2 runs (30 atoms, 4 k-points, spin-polarised): 15 s to 3.2 min each on 4 vCPUs (AMD EPYC).", "Our DFT code, PBEsol+U search for the lowest filling of the orbitals (30 atoms, 4 k-points, spin-polarised, light settings): 82 s on 4 vCPUs (AMD EPYC).", "Together these used 10 vCPU-hours."]}}